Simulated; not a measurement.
{"formula": "MoTe2", "space_group": "P-6m2", "property": "Seebeck coefficient against doping and temperature", "of": {"carriers": "electrons"}, "method": {"name": "Boltzmann equation at a constant relaxation time, on r²SCAN's bands with spin–orbit coupling and without rVV10", "program": "The DFT code and BoltzTraP2 26.3.1", "known_error": "In our tests on 18 doped crystals with gaps under 1 eV in r²SCAN, it missed 76 measured coefficients by 24 μV/K in the median, and nine in ten by under 100."}, "notes": ["BoltzTraP2 interpolated the bands from 124 k-points that symmetry leaves distinct, and misses further points near the edges by about 2 meV.", "Each mass is that of one parabolic band with as many electrons and the same conductivity or Seebeck coefficient. Those are of the electrons alone, and count the undoped crystal's own among them.", "The values without an axis are for grains of all orientations side by side.", "While one sign of carrier conducts, the coefficient depends on how the relaxation time changes with energy, and not on its length. The second set of values has scattering in proportion to the density of states, which in doped crystals missed measurements by more, nearly always falling short, and sometimes had the wrong sign.", "Doping only moves the Fermi level in the static crystal's bands, which is crude at 10²¹ per cm³. Phonon drag and polarons are left out, and whether the crystal can be so doped or so heated isn't calculated.", "The remaining notes are on the crystal's structure and ground state.", "Without spin–orbit coupling, a narrow gap in r²SCAN+rVV10 of a compound of Sb, Te, Hg or Tl can be too wide as well as too narrow.", "With spin–orbit coupling a gap in r²SCAN+rVV10 is usually too narrow, so it needn't be nearer the real one than the gap without."], "caution": "Some of these results are doubtful; see the notes after them.", "structure": {"cell": {"a": 3.537, "c": 7.83}, "sites": [["Mo", "1a", 0, 0, 0], ["Te", "2h", "1/3", "2/3", 0.2294]], "relaxed_in": "r²SCAN+rVV10", "starting_structure": "a calculated one from the Alexandria database"}, "values": {"net_doping_per_cm3": [1e+18, 1e+19, 1e+20, 1e+21], "seebeck_coefficient_microvolt_per_K": {"300 K": [-650, -452, -258, -92], "600 K": [-734, -536, -339, -153], "900 K": [-472, -574, -384, -192]}, "seebeck_coefficient_with_scattering_by_density_of_states_microvolt_per_K": {"300 K": [-596, -398, -207, -56], "600 K": [-680, -483, -287, -104], "900 K": [-62, -506, -333, -142]}, "seebeck_coefficient_by_axis_microvolt_per_K": {"a": {"300 K": [-650, -452, -258, -89], "600 K": [-729, -531, -334, -145], "900 K": [-415, -565, -376, -183]}, "c": {"300 K": [-650, -452, -260, -104], "600 K": [-753, -555, -359, -178], "900 K": [-692, -604, -408, -217]}}, "conductivity_over_relaxation_time_1e18_per_ohm_m_s": {"300 K": [0.036, 0.36, 3.6, 32], "600 K": [0.031, 0.31, 3.0, 27], "900 K": [0.045, 0.25, 2.5, 23]}, "conductivity_over_relaxation_time_by_axis_1e18_per_ohm_m_s": {"a": {"300 K": [0.044, 0.44, 4.3, 38], "600 K": [0.036, 0.36, 3.6, 32], "900 K": [0.053, 0.29, 2.8, 25]}, "c": {"300 K": [0.022, 0.22, 2.1, 20], "600 K": [0.02, 0.2, 2.0, 19], "900 K": [0.028, 0.18, 1.8, 17]}}, "undoped_seebeck_coefficient_microvolt_per_K": {"600 K": -212, "900 K": -170}, "undoped_seebeck_coefficient_with_scattering_by_density_of_states_microvolt_per_K": {"600 K": 455, "900 K": 256}, "undoped_seebeck_coefficient_by_axis_microvolt_per_K": {"a": {"600 K": -112, "900 K": -88}, "c": {"600 K": -805, "900 K": -593}}, "undoped_conductivity_over_relaxation_time_1e18_per_ohm_m_s": {"600 K": 0.00081, "900 K": 0.035}, "undoped_conductivity_over_relaxation_time_by_axis_1e18_per_ohm_m_s": {"a": {"600 K": 0.001, "900 K": 0.044}, "c": {"600 K": 0.00035, "900 K": 0.017}}, "undoped_carriers_of_each_sign_per_cm3": {"600 K": 1.5e+16, "900 K": 8.2e+17}, "fermi_level_above_the_conduction_band_bottom_eV": {"300 K": [-0.13, -0.07, -0.01, 0.09], "600 K": [-0.32, -0.2, -0.08, 0.07], "900 K": [-0.51, -0.36, -0.18, 0.02]}, "conductivity_mass_in_electron_masses": {"300 K": [0.78, 0.78, 0.79, 0.88], "600 K": [0.92, 0.92, 0.93, 1.0], "900 K": [1.1, 1.1, 1.1, 1.2]}, "seebeck_mass_in_electron_masses": {"300 K": [3.4, 3.4, 3.4, 3.3], "600 K": [3.2, 3.2, 3.2, 3.1], "900 K": [3.1, 3.1, 3.1, 3.0]}, "highest_power_factor_over_relaxation_time_1e10_W_per_m_K2_s": {"300 K": 31, "600 K": 64, "900 K": 83}, "doping_at_that_power_factor_per_cm3": {"300 K": 4e+20, "600 K": 8e+20, "900 K": 1e+21}, "seebeck_coefficient_at_that_power_factor_microvolt_per_K": {"300 K": -149, "600 K": -167, "900 K": -192}, "gap_of_these_bands_eV": 1.0}, "ground_state": {"method": "r²SCAN+rVV10", "program": "dft", "energy_above_hull_meV_per_atom": 34, "magnetic_order": "none"}, "notes_on_the_results": {"notes": ["The undoped crystal's own electrons and holes change the coefficient by 10 μV/K or more up to 10¹⁸ per cm³ at 900 K, and the second set's often at heavier doping and lower temperature too. Those values hang on the gap, and on giving electrons and holes the same relaxation time. r²SCAN usually makes a gap too narrow. HSE06 gives these bands a gap of 1.25 eV.", "The bands have a gap of 1.00 eV, against a gap of 1.11 eV without spin–orbit coupling.", "Within 0.3 eV of their bottom, the conduction bands have minima at a point near k = (0.19, 0.18, 0) (6 valleys), at K (2 valleys, in one spin–orbit branch) and at K (2 valleys, in one spin–orbit branch, 0.04 eV higher). Here k is in the reciprocal axes of the conventional cell. Valleys with a barrier of under 15 meV between them count as one. Where the coupling parts the spins, a valley that is named for a point may lie beside it.", "The undoped values hang on the gap, and the coefficient above all on the assumption that electrons and holes have the same relaxation time. At 600 and 900 K the two sets disagree even in its sign, so the bands alone don't settle it. At 600 K they hold only for a perfect crystal, since a real one's defects can outnumber so few carriers. At 300 K the gap is too wide for the sums to give them.", "The highest power factor is sought among the dopings of 10¹⁷ to 10²¹ per cm³ that give the coefficient the carriers' own sign, and leave the Fermi level within 0.5 eV of the gap. At 900 K it is still rising at one of those limits.", "The remaining notes are on the crystal's structure and ground state.", "The crystal lies 34 meV per atom above another structure of this formula, a measured one (COD 9009147) in space group P6_3/mmc."]}, "run_times": {"this_property": ["r²SCAN single point, 2 runs (3 atoms): 5 s (147 k-points) and 6 s (605 k-points) on 4 vCPUs (AMD EPYC).", "r²SCAN single point with band energies, 3 runs (3 atoms, 147 k-points): from 5 s (bands at 14 k-points) to 7 s (bands at 78 k-points) on 4 vCPUs (AMD EPYC), summing to 18 s.", "r²SCAN+SOC single point with band energies, 3 runs (3 atoms, 147 k-points): from 13 s (bands at 7 k-points) to 28 s (bands at 97 k-points) on 4 vCPUs (Intel Xeon), summing to 56 s.", "BoltzTraP2, band interpolation and Boltzmann transport (3 atoms, 10 bands, 124 irreducible k-points): 8 s on 4 vCPUs (AMD EPYC).", "BoltzTraP2, band interpolation and search for valleys (3 atoms, 10 bands, 124 irreducible k-points): 4 s on 4 vCPUs (AMD EPYC).", "Together these used 6.5 vCPU-minutes."]}}